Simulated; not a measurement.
{"formula": "KGd(SO4)2·H2O", "space_group": "P2_1/c", "property": "relaxed structure and formation energy", "method": {"name": "r²SCAN", "program": "dft", "known_error": "On oxides and halides in our tests, it missed measured formation enthalpies by 0.07 eV per atom and volumes by 1% on average. Its competing phases and elements may have used any of our builds. Put on one zero, their energies agreed within 0.13 meV per atom in nine of ten, but about one magnetic run in fifty ended in another state."}, "notes": ["The hull is built from a list of measured and predicted phases of these elements, in the same method. Most of those were relaxed by a learned potential and then loosely by DFT, which in a few left the potential's cell as it was.", "A label such as H1 counts that element's sites, in the structure's order.", "Our list of phases has no other structure of this formula, so none was compared.", "The gap in r²SCAN is typically 20 to 30% too narrow, by our tests.", "r²SCAN can choose the wrong magnetic order, or give one to a crystal that really has none."], "caution": "Some of these results are doubtful; see the notes after them.", "values": {"formation_energy_eV_per_atom": -2.011, "energy_above_hull_meV_per_atom": 0, "cohesive_energy_eV_per_atom": 4.75, "band_gap_eV": 4.69, "gap_is_direct": false, "least_direct_gap_eV": 4.7, "density_g_per_cm3": 3.53, "volume_Å3_per_atom": 12.73, "magnetic_order": "ferromagnetic", "kind_of_order_is_decided_in_this_method": false, "net_moment_μB_per_formula_unit": 7.0, "dimensions_of_bonding": 3, "is_polar": false, "nearest_neighbours_Å": {"H–O": 0.97, "S–O": 1.46, "Gd–O": 2.33, "K–O": 2.7}, "neighbours": {"K": "9 O at 2.70 to 3.37 Å [1 more O at 3.53 Å]", "Gd": "8 O at 2.33 to 2.52 Å", "H1 and H2": "1 O at 0.97 Å, facing 1 O at 2.13 to 2.14 Å (O–H···O 133°)", "S1 and S2": "4 O at 1.46 to 1.49 Å", "O1, O2, O3, O4, O6 and O7": "1 S at 1.47 to 1.49 Å, 1 Gd at 2.35 to 2.52 Å and 1 K at 2.86 to 3.14 Å", "O5": "2 H at 0.97 Å (104° apart), 1 Gd at 2.45 Å and 1 K at 3.00 Å", "O8": "1 S at 1.46 Å and 1 K at 2.70 Å", "O9": "1 S at 1.49 Å, 1 Gd at 2.33 Å and 1 K at 3.37 Å"}, "shortest_distances_of_other_pairs_Å": {"K–S": 3.51}, "lowest_mixture_of_other_formulas": [{"formula": "KGd(SO4)2", "space_group": "P-1", "share_of_atoms": 0.8, "formation_energy_eV_per_atom": -2.251, "structure_is_by_analogy": true}, {"formula": "H2O", "space_group": "Cmc2_1", "share_of_atoms": 0.2, "formation_energy_eV_per_atom": -1.045, "structure_is_from": "the Materials Project"}], "energy_above_that_mixture_meV_per_atom": -2}, "measured": ["Measured on K2Gd2(SO4)4(H2O)2 (phase not stated): density 3.503 g/cm³ (289 K).", "Measured on KGd(SO4)2(H2O) (phase not stated): density 3.53 g/cm³ (298 K, pycnometry)."], "structure": {"cell": {"a": 10.18, "b": 8.283, "c": 10.354, "beta": 118.96}, "sites": [["K", "4e", 0.2075, 0.1702, 0.1853], ["Gd", "4e", 0.2546, 0.6421, 0.0407], ["H", "4e", 0.3201, 0.5136, 0.4783], ["H", "4e", 0.4381, 0.5502, 0.6381], ["S", "4e", 0.051, 0.635, 0.1835], ["S", "4e", 0.4932, 0.206, 0.5959], ["O", "4e", 0.0596, 0.7407, 0.5838], ["O", "4e", 0.0827, 0.7067, 0.3257], ["O", "4e", 0.102, 0.0657, 0.3839], ["O", "4e", 0.1626, 0.5099, 0.2014], ["O", "4e", 0.3356, 0.5762, 0.564], ["O", "4e", 0.3774, 0.6173, 0.8995], ["O", "4e", 0.4006, 0.0938, 0.6298], ["O", "4e", 0.4043, 0.2143, 0.9542], ["O", "4e", 0.4466, 0.6727, 0.283]], "relaxed_in": "r²SCAN", "before_relaxation": {"source": "a calculated one from the Materials Project", "space_group": "P2_1/c", "cell": {"a": 10.288, "b": 8.458, "c": 10.505, "beta": 119.53}, "sites": [["K", "4e", 0.2102, 0.1775, 0.1913], ["Gd", "4e", 0.2581, 0.6492, 0.0379], ["H", "4e", 0.2791, 0.5193, 0.4459], ["H", "4e", 0.4131, 0.5148, 0.6053], ["S", "4e", 0.0514, 0.6337, 0.1799], ["S", "4e", 0.4999, 0.1959, 0.6012], ["O", "4e", 0.0571, 0.7494, 0.5751], ["O", "4e", 0.0749, 0.7129, 0.3154], ["O", "4e", 0.0981, 0.0572, 0.3884], ["O", "4e", 0.1723, 0.5165, 0.2118], ["O", "4e", 0.313, 0.5605, 0.545], ["O", "4e", 0.3613, 0.6163, 0.8798], ["O", "4e", 0.4042, 0.0803, 0.6238], ["O", "4e", 0.42, 0.2277, 0.9574], ["O", "4e", 0.4552, 0.6825, 0.2803]]}}, "notes_on_the_results": {"notes": ["DFT reaches this structure both by itself and after a learned potential has taken the relaxation's first steps. No distortion of lower symmetry was looked for, except any that an order of spins or orbitals brings, so the crystal may be unstable against one.", "The lowest orders that were compared lie within 1 meV per magnetic atom of each other, so in this method the crystal would order only below about 10 K, if at all, unless other pairs of spins couple more strongly.", "Through its 8 O, Gd shares an edge with 1 S, and corners with 5 S. Through its 4 O, S1 shares an edge with 1 Gd, and corners with 2 Gd. Through its 4 O, S2 shares corners with 3 Gd. That count leaves out K.", "The formation energy is relative to bcc K, ferromagnetic hcp Gd, H₂ molecules, orthorhombic S₈ and O₂ molecules.", "The magnetic order is undecided, since the lowest states are too close to rank with confidence.", "The band gap runs from the top of the valence bands at a point near k = (0.05, 0, 0.22) in the majority spin to the bottom of the conduction bands at the zone-boundary point k = (0.5, 0.5, 0) in the other. The least direct gap within one spin lies at a point near k = (0.5, 0.27, 0). Here k is in the reciprocal axes of the conventional cell."]}, "run_times": {"relaxation_and_ground_state": ["The learned potential PET-OMat, first guess at the structure, which DFT may not use (60 atoms): 19 s on 4 vCPUs (AMD EPYC).", "r²SCAN single point, 21 runs (spin-polarised): from 13 s (60 atoms, 24 k-points, light settings) to 2.6 min (60 atoms, 60 k-points) on 16 vCPUs (AMD EPYC), summing to 15 min.", "r²SCAN relaxation, 2 runs (60 atoms, spin-polarised, 9 steps): 58 s (8 k-points) and 59 s (16 k-points) on 16 vCPUs (AMD EPYC).", "r²SCAN single point with band energies, 2 runs (60 atoms, 60 k-points, spin-polarised): 91 s (bands at 51 k-points) and 99 s (bands at 46 k-points) on 16 vCPUs (AMD EPYC).", "Together these used 5.3 vCPU-hours."]}}